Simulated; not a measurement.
{"formula": "RbIn2TaBr8", "space_group": "P2/m", "property": "effective masses", "method": {"name": "r²SCAN+rVV10 without spin–orbit coupling or phonons, as the bare bands' conductivity masses, averaged over each edge's carriers at 300 K", "program": "The DFT code and BoltzTraP2 26.3.1", "known_error": "In our tests against HSE06 with spin–orbit coupling, r²SCAN's mean masses were 8% off for the electrons of 12 semiconductors and 13% off for the holes of nine, which were mostly too light."}, "notes": ["A carrier's mass is the harmonic mean over directions.", "The distance to the next band is the least at one k-point, among the states within 0.1 eV of the edge.", "Spin–orbit coupling on its heavy atoms can change the masses markedly.", "Coordinates of k are in the reciprocal axes of the conventional cell."], "caution": "The crystal's structure or ground state is in some doubt; see the notes after the results.", "structure": {"cell": {"a": 6.245, "b": 9.517, "c": 7.556, "beta": 114.37}, "sites": [["Rb", "1a", 0, 0, 0], ["In", "2k", 0, 0.2334, 0.5], ["Ta", "1b", 0, 0.5, 0], ["Br", "2m", 0.3133, 0, 0.7128], ["Br", "2n", 0.2289, 0.5, 0.7958], ["Br", "4o", 0.2649, 0.3116, 0.2216]], "relaxed_in": "r²SCAN+rVV10", "starting_structure": "a calculated one from the Alexandria database"}, "values": {"electron_mass_mₑ": 1.5, "electron_masses_by_direction_mₑ": {"at 10° from the normal to the ab plane": 0.73, "at 10° from a": 2.4, "along b": 4.7}, "electron_density_of_states_mass_mₑ": 2.9, "effective_density_of_conduction_states_at_300_K_per_cm3": 1.2e+20, "conduction_bottom_at": "zone-boundary point k = (0.5, 0.5, 0)", "distance_to_the_next_conduction_band_eV": 0.07, "hole_mass_mₑ": 0.5, "hole_masses_by_direction_mₑ": {"along c": 0.24, "along b": 0.58, "normal to the bc plane": 10}, "hole_density_of_states_mass_mₑ": 1.2, "effective_density_of_valence_states_at_300_K_per_cm3": 3.1e+19, "valence_top_at": "Γ", "distance_to_the_next_valence_band_eV": 0.95}, "ground_state": {"method": "r²SCAN+rVV10", "program": "dft", "energy_above_hull_meV_per_atom": 92, "magnetic_order": "none"}, "notes_on_the_results": {"notes": ["The remaining notes are on the crystal's structure and ground state.", "The crystal's strongest bonds, judged by their lengths, formed layers before its relaxation, and now form a three-dimensional network.", "At its size, the gap in r²SCAN+rVV10 is typically 20 to 40% too narrow, by our tests, and can be under half the real one."]}, "run_times": {"this_property": ["r²SCAN+rVV10 single point with band energies, 6 runs (12 atoms, 60 k-points): from 6 s (bands at 50 k-points) to 37 s (bands at 320 k-points) on 16 vCPUs, summing to 2.6 min.", "BoltzTraP2, band interpolation and Boltzmann transport (12 atoms, 4 bands, 770 irreducible k-points): 30 s on 4 vCPUs (AMD EPYC).", "Together these used 43 vCPU-minutes."]}}